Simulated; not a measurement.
{"title": "Zn in place of Ga, by its depth in GaN(0001)-2×2 with Ga adatoms", "sort": "surface segregation", "process": "epitaxy on GaN from the vapour, or its doping, pretreatment or contamination", "equation": "Zn (deep) + Ga (shallow) → Zn (shallow) + Ga (deep)", "surface": "GaN(0001)-2×2 with Ga adatoms: the face that ends in Ga, with one adatom over a second-layer atom (the T4 site) and one rest atom in each 2×2 unit. It is clean.", "series": [{"series": "surface segregation, as the dopant changes (its sublattice: cation sites; crystal: GaN; face: (0001)-2×2 with metal adatoms; cover: none)", "what_changes": "the dopant", "here": "Zn"}, {"series": "surface segregation, as the crystal changes (dopant: Zn; its sublattice: cation sites; face: (0001)-2×2 with metal adatoms; cover: none)", "what_changes": "the crystal", "here": "GaN"}, {"series": "surface segregation, as the face changes (dopant: Zn; its sublattice: cation sites; crystal: GaN; cover: none)", "what_changes": "the face", "here": "(0001)-2×2 with metal adatoms"}], "method": {"slab": "The slab has 10 atomic layers, and was built at the bulk's r²SCAN+rVV10 lattice constants. Its lowest two layers are held, as is the underside's ending of H on three dangling bonds in four and BF₃ on the fourth. The top's reconstruction and cover were chosen, and weren't tested against others. The dopant was relaxed from the lattice's sites. No other form, such as an interstitial, was searched for. For this record DFT relaxed all but the 45 held atoms of the slab's 144 (Ga₆₂ZnB₃N₆₀H₉F₉), in a periodic cell of 11.01 by 11.01 Å at 120° (1.05 nm²) that is 27.5 Å high.", "dft": "Plane-wave PAW DFT in our DFT code, with a cutoff of 570 eV (around which the plane waves fade out), a 2×2 mesh of k-points shifted from Γ by 0.5 and 0.5 of a step, Gaussian smearing of 0.02 eV and a dipole correction. Structures were converged on r²SCAN+rVV10's own forces, to 0.03 eV/Å unless a doubt says otherwise, by our optimiser, in which a learned potential only chooses the next point. Each energy is then a single point with a search for lower electronic states, magnetic ones included. The values in HSE06-D3(BJ), rev-vdW-DF2 and RPBE are such single points on r²SCAN+rVV10's structures, and not those methods' own minima or saddles. RPBE has no dispersion term, so can put a state that dispersion binds, as it does a large adsorbed molecule, far too high.", "search": "Each slab was relaxed by DFT from the built lattice, with no search for rebuilt forms, so a lower form may exist.", "warnings": "The optimiser's points go through the program's interface for dynamics, which can warn of a trajectory's energy whenever the search jumps to an unrelated structure. A real change of electronic state at a given structure shows against its single point, and is then listed as a doubt."}, "known_errors": ["This sort of step missed our check against measurements. Against 6 measured segregation enthalpies on Si(001) and Ge(001), r²SCAN+rVV10 was off by 0.29 eV on average (53% of their mean size), and too low in 4. On the same structures the error was 0.30 eV (53%) in HSE06-D3(BJ), 0.26 eV (47%) in rev-vdW-DF2, 0.28 eV (51%) in RPBE. Of 9 differences over 0.3 eV between those cases, r²SCAN+rVV10 had the right sign in 8, and was off by 0.39 eV (72%) on average. The references are all one laboratory's, from growth that may not have reached equilibrium, and no compound was checked.", "On our structures, mostly of non-metals, VASP's single points repeated 133 of r²SCAN+rVV10's barriers to 0.008 eV on average (1% of their mean size), and 159 reaction energies to 0.012 eV (1%). A finer k-mesh moved such values by under 0.01 eV on average (under 1%), and by 0.17 eV at most.", "Segregation energies can depend more on the k-mesh than that average, where the dopant gives a carrier. A dopant can also give its carrier to the surface's own states, and its energy then needn't have levelled off by the deep reference's layer.", "Energies are electronic ones, extrapolated to no smearing, with no zero-point, thermal or entropy terms and no spin–orbit coupling. They hold for this slab and coverage, and the slab's size wasn't varied for this case."], "doubts": ["This thin slab has an unscreened field from the crystal's polarisation, which a thick film lacks. It shifts a charged dopant's energy with depth, so these values aren't a thick film's.", "Some of these results are doubtful; see the notes after them."], "values": [{"quantity": "segregation energy to an adatom's place", "definition": "The neutral slab's energy with the Zn atom there, less that with it in the fifth atomic layer, so it's negative where the shallower site is favoured. There is one Zn atom to 105 Å² of the face, so neither state is the dilute bulk's. Where a layer has several such sites, the lowest counts.", "eV": {"r²SCAN+rVV10": -0.43, "HSE06-D3(BJ)": -0.45, "rev-vdW-DF2": -0.58, "RPBE": -0.7}, "agreement": "The slab's 3 methods with dispersion agree on the sign, and span 0.15 eV, or 35% of r²SCAN+rVV10's value. RPBE, without dispersion, has the same sign as r²SCAN+rVV10."}, {"quantity": "segregation energy to the top atomic layer (a site that bears an adatom)", "definition": "As for the value before, at this site.", "eV": {"r²SCAN+rVV10": -0.53, "HSE06-D3(BJ)": -0.54, "rev-vdW-DF2": -0.59, "RPBE": -0.61}, "agreement": "The slab's 3 methods with dispersion agree on the sign, and span 0.06 eV, or 11% of r²SCAN+rVV10's value. RPBE, without dispersion, has the same sign as r²SCAN+rVV10."}, {"quantity": "segregation energy to the top atomic layer (a threefold site)", "definition": "As for the value before, at this site.", "eV": {"r²SCAN+rVV10": -0.67, "HSE06-D3(BJ)": -0.68, "rev-vdW-DF2": -0.7, "RPBE": -0.7}, "agreement": "The slab's 3 methods with dispersion agree on the sign, and span 0.03 eV, or 4% of r²SCAN+rVV10's value. RPBE, without dispersion, has the same sign as r²SCAN+rVV10."}, {"quantity": "segregation energy to the third atomic layer", "definition": "As for the value before, at this site.", "eV": {"r²SCAN+rVV10": -0.21, "HSE06-D3(BJ)": -0.18, "rev-vdW-DF2": -0.24, "RPBE": -0.26}, "agreement": "The slab's 3 methods with dispersion agree on the sign, and span 0.06 eV, or 29% of r²SCAN+rVV10's value. RPBE, without dispersion, has the same sign as r²SCAN+rVV10."}], "states": {"about": "All of these are r²SCAN+rVV10's, unless a key names another method. An atom's number is its place in the cell, and a bonded neighbour is any atom within about 1.3 times the sum of the covalent radii, which at a saddle can be a mere contact. Atoms' moments are Hirshfeld's. A slab's gap and edges are those of the whole thin slab at its k-points, surface states and underside included, so they aren't the material's own. Those points omit Γ, so they can overstate even the slab's gap, and serve only to compare states. The dipole is the whole cell's, and is positive where its positive end is on top.", "each": [{"state": "Zn in an adatom's place", "formula": "Ga₆₂ZnB₃N₆₀H₉F₉", "forms_relaxed_by_dft": 1, "bonded_neighbours_Å": {"Zn143": "Ga1 2.42, Ga4 2.43, Ga6 2.76"}, "bader_charges_e": {"Zn143": 0.03}, "moments_muB": {"cell": 1.0, "Ga6": 0.37, "Zn143": 0.19}, "gap_eV": {"r²SCAN+rVV10": 0.81, "HSE06-D3(BJ)": 1.23}, "band_edges_from_the_vacuum_eV": {"r²SCAN+rVV10": {"highest_filled": -4.6, "lowest_empty": -3.78}, "HSE06-D3(BJ)": {"highest_filled": -4.64, "lowest_empty": -3.41}}, "dipole_e_Å": 1.08, "positions_Å": "Ga1 3.65 0.04 19.18; Ga4 6.40 1.62 19.18; Ga6 3.71 3.10 19.04; Zn143 4.72 1.35 20.91"}, {"state": "Zn in the top atomic layer (a site that bears an adatom)", "formula": "Ga₆₂ZnB₃N₆₀H₉F₉", "forms_relaxed_by_dft": 1, "bonded_neighbours_Å": {"Zn6": "N20 1.96, N17 1.96, N16 1.97, Ga143 2.81"}, "bader_charges_e": {"Zn6": 1.01}, "moments_muB": {"cell": 1.0, "Ga143": 0.42, "Ga1": 0.11, "Zn6": 0.11}, "gap_eV": {"r²SCAN+rVV10": 0.89, "HSE06-D3(BJ)": 1.28}, "band_edges_from_the_vacuum_eV": {"r²SCAN+rVV10": {"highest_filled": -4.67, "lowest_empty": -3.78}, "HSE06-D3(BJ)": {"highest_filled": -4.7, "lowest_empty": -3.42}}, "dipole_e_Å": 1.08, "positions_Å": "Zn6 3.68 3.15 18.85; N16 4.63 1.52 18.29; N17 1.78 3.20 18.38; N20 4.60 4.82 18.38; Ga143 4.66 1.45 20.86"}, {"state": "Zn in the top atomic layer (a threefold site)", "formula": "Ga₆₂ZnB₃N₆₀H₉F₉", "forms_relaxed_by_dft": 1, "bonded_neighbours_Å": {"Zn3": "N15 1.95, N13 1.96, N17 1.97"}, "bader_charges_e": {"Zn3": 1.1}, "moments_muB": {"cell": 1.0, "Ga143": 0.33, "Ga6": 0.26}, "gap_eV": {"r²SCAN+rVV10": 0.61, "HSE06-D3(BJ)": 1.04}, "band_edges_from_the_vacuum_eV": {"r²SCAN+rVV10": {"highest_filled": -4.75, "lowest_empty": -4.15}, "HSE06-D3(BJ)": {"highest_filled": -4.83, "lowest_empty": -3.8}}, "dipole_e_Å": 1.15, "positions_Å": "Zn3 0.88 1.58 18.78; N13 1.85 -0.07 18.37; N15 -1.02 1.59 18.38; N17 1.86 3.24 18.39"}, {"state": "Zn in the third atomic layer", "formula": "Ga₆₂ZnB₃N₆₀H₉F₉", "forms_relaxed_by_dft": 2, "bonded_neighbours_Å": {"Zn29": "N43 1.99, N42 2.00, N39 2.02, N17 2.14"}, "bader_charges_e": {"Zn29": 1.1}, "moments_muB": {"cell": 1.0, "Ga143": 0.35, "Ga6": 0.22}, "gap_eV": {"r²SCAN+rVV10": 0.68, "HSE06-D3(BJ)": 1.11}, "band_edges_from_the_vacuum_eV": {"r²SCAN+rVV10": {"highest_filled": -4.72, "lowest_empty": -4.04}, "HSE06-D3(BJ)": {"highest_filled": -4.8, "lowest_empty": -3.69}}, "dipole_e_Å": 1.27, "positions_Å": "N17 1.84 3.21 18.55; Zn29 1.83 3.21 16.41; N39 0.88 1.54 15.80; N42 3.72 3.18 15.75; N43 0.89 4.82 15.73"}, {"state": "Zn in the fifth atomic layer", "formula": "Ga₆₂ZnB₃N₆₀H₉F₉", "forms_relaxed_by_dft": 2, "bonded_neighbours_Å": {"Zn51": "N63 2.01, N61 2.01, N65 2.01, N39 2.12"}, "bader_charges_e": {"Zn51": 1.11}, "moments_muB": {"cell": 1.0, "Ga143": 0.3, "Ga4": 0.21, "Ga6": 0.21}, "gap_eV": {"r²SCAN+rVV10": 0.52, "HSE06-D3(BJ)": 0.94}, "band_edges_from_the_vacuum_eV": {"r²SCAN+rVV10": {"highest_filled": -4.77, "lowest_empty": -4.26}, "HSE06-D3(BJ)": {"highest_filled": -4.85, "lowest_empty": -3.91}}, "dipole_e_Å": 1.46, "positions_Å": "N39 0.91 1.59 15.97; Zn51 0.92 1.59 13.85; N61 1.86 -0.04 13.15; N63 -0.97 1.59 13.16; N65 1.86 3.22 13.16"}]}, "notes_on_the_results": {"doubts": ["In the deep reference the dopant's carrier lies mostly on atoms of the surface. So that is no neutral dopant in the bulk, and each value depends on the reference's depth, through the two charges' attraction."]}, "run_times": ["r²SCAN+rVV10 relaxation in our DFT code, with the learned potential PET-MAD choosing the steps, 7 runs (144 atoms): 431 to 3,425 s each on 16 vCPUs (AMD EPYC, AMD EPYC 9755, Intel Xeon).", "r²SCAN+rVV10 single point in our DFT code, with a search for lower electronic states, 7 runs (144 atoms): 299 to 692 s each on 16 vCPUs (AMD EPYC, AMD EPYC 9755, Intel Xeon, Intel Xeon 6975P-C).", "rev-vdW-DF2 single point in our DFT code, with a search for lower electronic states, 5 runs (144 atoms): 434 to 552 s each on 16 vCPUs (AMD EPYC, AMD EPYC 9755, Intel Xeon).", "RPBE single point in our DFT code, with a search for lower electronic states, 5 runs (144 atoms): 234 to 401 s each on 16 vCPUs (AMD EPYC, Intel Xeon).", "HSE06-D3(BJ) single point in our DFT code, with a search for lower electronic states, 5 runs (144 atoms): 566 to 1,327 s each on 32 vCPUs (AMD EPYC 9755, Intel Xeon)."]}